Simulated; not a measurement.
{"formula": "Li3MnRuO6", "space_group": "C2", "property": "refractive index and optical absorption", "method": {"name": "r²SCAN+U by independent particles, moved to HSE06's gap, without excitons, local fields, phonons or spin–orbit coupling", "program": "dft", "known_error": "We have no test on magnets, and in our tests on 54 other crystals with direct gaps over 1.2 eV, it missed the refractive index measured below the gap by 3% on average."}, "notes": ["In a magnet one shift for all transitions is crude, and those within an ion's own shell, which colour many such crystals, are missing.", "The onsets share the error of HSE06's gap. In our tests on 44 magnetic insulators of 3d metals, HSE06 missed the measured gap, mostly an edge of absorption, by 0.7 eV on average, and was usually too wide.", "Coordinates of k are in the reciprocal axes of the conventional cell.", "The remaining notes are on the crystal's structure and ground state.", "r²SCAN+U can choose the wrong magnetic order, or give one to a crystal that really has none."], "caution": "Some of these results are doubtful; see the notes after them.", "structure": {"cell": {"a": 4.948, "b": 8.813, "c": 5.028, "beta": 107.29}, "sites": [["Li", "2a", 0, 0, 0], ["Li", "2a", 0, 0.3191, 0], ["Li", "2b", 0, 0.1532, 0.5], ["Mn", "2b", 0, 0.4895, 0.5], ["Ru", "2b", 0, 0.8162, 0.5], ["O", "4c", 0.2227, 0.6499, 0.7147], ["O", "4c", 0.2376, 0.3402, 0.7218], ["O", "4c", 0.2519, 0.4707, 0.279]], "relaxed_in": "r²SCAN+U (U = 1.7 eV on Mn)", "starting_structure": "a calculated one from the Open Quantum Materials Database"}, "values": {"refractive_index_at_long_wavelengths": 2.36, "electronic_permittivity": 5.57, "refractive_index_at_589_nm": 2.54, "refractive_index_at_589_nm_by_polarisation": {"perpendicular to the ab plane": 2.31, "along a": 2.64, "along b": 2.65}, "birefringence_at_long_wavelengths": 0.28, "birefringence_at_589_nm": 0.347, "abbe_number": 8.7, "onset_of_direct_absorption_at_1_per_μm_eV": 3.09, "onset_above_band_gap_eV": 0.5, "onset_of_direct_absorption_at_10_per_μm_eV": 3.18, "direct_absorption_at_589_nm_per_μm": 0, "efficiency_of_an_ideal_solar_cell_0.5_μm_thick_by_direct_absorption_percent": 3.0}, "ground_state": {"method": "r²SCAN+U", "program": "dft", "energy_above_hull_meV_per_atom": 35, "magnetic_order": "ferrimagnetic"}, "notes_on_the_results": {"notes": ["Every transition is moved up by 1.01 eV, which makes the least direct gap 3.06 eV, as in HSE06. The band gap in HSE06 is 2.59 eV, and without a phonon or the flip of a spin nothing is absorbed between the two.", "The transition across r²SCAN+U's least direct gap, at the zone-boundary point k = (0, 1, 0), is weak: its Kane energy 2|p|²/m is 0.11 eV, as a mean over polarisations. The first transition at that point whose mean Kane energy is 1 eV or more lies 2.06 eV higher.", "The polarisations' onsets lie close together: their spread, from where one reaches 1 per μm to where all do, is 0.06 eV.", "Up to 10 eV, the mean ε₂, smoothed by 0.1 eV, has peaks of 6.4 at 3.5 eV, 5.3 at 4.8 eV, 5.6 at 5.6 eV and 8.5 at 7.0 eV.", "Sunlight (AM1.5G) offers 5.1 mA/cm² above the band gap of 2.59 eV, of which a film 500 nm thick on a mirror, with no reflection at its front, absorbs 1.4 by direct transitions. With only the radiative loss of a perfect absorber with that gap, a film's efficiency would be 3.0%.", "HSE06 can hold up moments and open a false gap in a compound of a 4d or 5d metal that is really a metal, as many ruthenates and molybdates are.", "The remaining notes are on the crystal's structure and ground state.", "The crystal has moments on Ru, which has no U, and in our tests on such compounds the gap in r²SCAN+U was typically a third of HSE06's.", "The ground state leaves out spin–orbit coupling, which is strong on Ru, and can change or remove the moments, and with them the order and any gap."]}, "run_times": {"this_property": ["HSE06 single point with band energies (11 atoms, 80 k-points, bands at 8 k-points, spin-polarised): 54 s on 16 vCPUs (Intel Xeon).", "r²SCAN+U single point with independent-particle optics (11 atoms, 450 k-points, 75 bands, k·p interpolation between the k-points, spin-polarised): 1.7 min on 16 vCPUs (Intel Xeon).", "r²SCAN+U single point with independent-particle optics (11 atoms, 450 k-points, 1 k-point for the optics, 25 empty bands, spin-polarised): 52 s on 16 vCPUs (Intel Xeon).", "Together these used 55 vCPU-minutes."]}}